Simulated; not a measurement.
{"formula": "Nb2Ni3Si", "space_group": "P6_3/mmc", "property": "Bader charges", "method": {"name": "r²SCAN, with Bader's analysis of the density", "program": "our DFT code", "known_error": "In our tests on over 100 crystals, our DFT code's and VASP's mean charges of an element differed by 0.01 e in the median, and by about 0.3 e at most, in perchlorates, where our DFT code's match a calculation with all the electrons."}, "notes": ["A Bader charge is not an oxidation state: in a salt it's usually smaller, and in an alloy it also counts how the atoms share the space.", "Our own script averages the atoms' charges, and gives any maximum of the density on a bond between two like atoms of a non-metal or metalloid to those atoms.", "Electrons between the atoms, as in an electride, count as an atom's unless the density has a maximum there.", "The remaining notes are on the crystal's structure and ground state.", "r²SCAN can give a metal moments that are too large, or that the real one lacks, and can choose the wrong order."], "structure": {"cell": {"a": 4.848, "c": 7.624}, "sites": [["Nb", "4f", "1/3", "2/3", 0.0632], ["Ni", "6h", 0.8314, 0.6628, 0.25], ["Si", "2a", 0, 0, 0]], "relaxed_in": "r²SCAN", "starting_structure": "a calculated one from the Materials Project"}, "values": {"mean_charges_e": {"Nb": 1.01, "Ni": -0.59, "Si": -0.26}, "mean_basin_volumes_Å3": {"Nb": 13.9, "Ni": 12.2, "Si": 13.2}}, "ground_state": {"method": "r²SCAN", "program": "our DFT code", "energy_above_hull_meV_per_atom": 9, "magnetic_order": "ferromagnetic"}, "run_times": {"this_property": ["Our DFT code, r²SCAN single point with Bader charges (12 atoms, 800 k-points, spin-polarised): 29 s on 16 vCPUs (AMD EPYC)."]}}